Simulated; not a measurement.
{"formula": "CaAgRuF6", "space_group": "P4_2nm", "property": "relaxed structure and formation energy", "method": {"name": "r²SCAN", "program": "dft", "known_error": "On oxides and halides in our tests, it missed measured formation enthalpies by 0.07 eV per atom and volumes by 1% on average. Its competing phases and elements may have used any of our builds. Put on one zero, their energies agreed within 0.13 meV per atom in nine of ten, but about one magnetic run in fifty ended in another state."}, "notes": ["A learned potential took the relaxation's first steps, and DFT finished it. No distortion of lower symmetry was looked for, except any that an order of spins or orbitals brings, so the crystal may be unstable against one.", "The hull is built from a list of measured and predicted phases of these elements, in the same method. Most of those were relaxed by a learned potential and then loosely by DFT, which in a few left the potential's cell as it was.", "In our tests the cohesive energies of 22 transition metals missed by 0.4 eV per atom on average, and a compound carries its elements' errors in proportion.", "A label such as F1 counts that element's sites, in the structure's order.", "The formation energy is relative to fcc Ag, fcc Ca, hcp Ru and F₂ molecules.", "Our list of phases has no other structure of this formula, so none was compared.", "The calculation leaves out spin–orbit coupling, which is strong on Ru, and can change or remove the moments, and with them the order and any gap.", "r²SCAN can choose the wrong magnetic order, or give one to a crystal that really has none."], "caution": "Some of these results are doubtful; see the notes after them.", "structure": {"cell": {"a": 5.111, "c": 10.389}, "sites": [["Ag", "2a", 0, 0, 0], ["Ca", "2a", 0, 0, 0.3299], ["Ru", "2a", 0, 0, 0.6651], ["F", "4c", 0.1764, 0.1764, 0.5142], ["F", "4c", 0.1905, 0.1905, 0.8071], ["F", "4c", 0.2252, 0.2252, 0.1734]], "relaxed_in": "r²SCAN", "before_relaxation": {"source": "a calculated one from the Alexandria database", "space_group": "P4_2nm", "cell": {"a": 5.19, "c": 10.5}, "sites": [["Ag", "2a", 0, 0, 0], ["Ca", "2a", 0, 0, 0.3287], ["Ru", "2a", 0, 0, 0.6642], ["F", "4c", 0.176, 0.176, 0.513], ["F", "4c", 0.1909, 0.1909, 0.8063], ["F", "4c", 0.2261, 0.2261, 0.1738]]}}, "values": {"formation_energy_eV_per_atom": -2.463, "energy_above_hull_meV_per_atom": 70, "cohesive_energy_eV_per_atom": 4.3, "band_gap_eV": 0.83, "gap_is_direct": true, "least_direct_gap_eV": 0.83, "density_g_per_cm3": 4.44, "volume_Å3_per_atom": 15.07, "magnetic_order": "ferromagnetic", "kind_of_order_is_decided_in_this_method": false, "net_moment_μB_per_formula_unit": 1.0, "dimensions_of_bonding": 3, "is_polar": true, "nearest_neighbours_Å": {"Ru–F": 1.99, "Ca–F": 2.25, "Ag–F": 2.34}, "neighbours": {"Ag": "6 F (2 at 2.34 and 4 at 2.43 Å) [AgF₆ octahedron, angles 69 to 103°]", "Ca": "6 F (2 at 2.25 and 4 at 2.30 Å) [CaF₆ octahedron, angles 67 to 101°]", "Ru": "6 F (2 at 1.99 and 4 at 2.02 Å) [RuF₆ octahedron, angles 78 to 98°]", "F1": "1 Ru at 2.02 Å, 1 Ca at 2.30 Å and 1 Ag at 2.34 Å", "F2": "1 Ru at 2.02 Å, 1 Ca at 2.25 Å and 1 Ag at 2.43 Å", "F3": "1 Ru at 1.99 Å, 1 Ca at 2.30 Å and 1 Ag at 2.43 Å"}, "shortest_distances_of_other_pairs_Å": {"Ag–Ca": 3.43, "Ag–Ru": 3.48, "Ca–Ru": 3.48}, "lowest_mixture_of_other_formulas": [{"formula": "Ca2RuF8", "space_group": "C2/m", "share_of_atoms": 0.611, "formation_energy_eV_per_atom": -3.232, "structure_is_by_analogy": true}, {"formula": "Ag2RuF6", "space_group": "P4_2/mnm", "share_of_atoms": 0.3, "formation_energy_eV_per_atom": -1.669, "structure_is_from": "OQMD"}, {"formula": "Ag2F", "space_group": "P-3m1", "share_of_atoms": 0.067, "formation_energy_eV_per_atom": -0.847, "structure_is_from": "the Materials Project"}, {"formula": "Ru", "share_of_atoms": 0.022}], "energy_above_that_mixture_meV_per_atom": 70}, "notes_on_the_results": {"notes": ["Another state ties with parallel spins, which are shown by convention.", "The lowest orders that were compared lie within 1 meV per magnetic atom of each other, so in this method the crystal would order only below about 10 K, if at all, unless other pairs of spins couple more strongly.", "Through its 6 F, Ag shares edges with 1 Ca and 1 Ru, and corners with 4 Ca and 4 Ru. Through its 6 F, Ca shares edges with 1 Ag and 1 Ru, and corners with 4 Ag and 4 Ru. Through its 6 F, Ru shares edges with 1 Ag and 1 Ca, and corners with 4 Ag and 4 Ca.", "The magnetic order is undecided, since the lowest states are too close to rank with confidence.", "The band gap is direct, at Γ. Both edges of the gap belong to the minority spin. The valence bands are as high at Z, to within 0.01 eV.", "Without a U, the gap in r²SCAN of a compound with moments on an open d shell can be several times too narrow."]}, "run_times": {"relaxation_and_ground_state": ["The learned potential PET-MAD, first guess at the structure, which DFT may not use (18 atoms): 12 s on 4 vCPUs (Intel Xeon).", "r²SCAN single point, 6 runs (18 atoms): from 15 s (64 k-points, light settings) to 48 s (144 k-points, spin-polarised) on 4 vCPUs (AMD EPYC), summing to 3.1 min.", "r²SCAN single point, 6 runs (spin-polarised): from 13 s to 23 s (both of those: 36 atoms, 32 k-points, light settings) on 16 vCPUs (AMD EPYC), summing to 1.9 min.", "r²SCAN relaxation (18 atoms, 64 k-points, spin-polarised, 6 steps): 18 s on 16 vCPUs (AMD EPYC).", "r²SCAN single point with band energies, 2 runs (18 atoms, 150 k-points, spin-polarised): 23 s (bands at 22 k-points) and 33 s (bands at 71 k-points) on 16 vCPUs.", "Together these used 63 vCPU-minutes."]}}